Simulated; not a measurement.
{"formula": "LiSb3O4Br2", "space_group": "Amm2", "property": "Mössbauer parameters", "of": {"nucleus": "121Sb"}, "method": {"name": "r²SCAN", "program": "dft", "known_error": "In our tests its isomer shifts missed 16 measured ones by 0.5 mm/s on average, and its quadrupole couplings missed 83 measured ones of various elements, three of them Sb's, by 10% in the median."}, "notes": ["The parameters are for atoms at rest. Velocities are for the γ ray of 37.13 keV. The coupling is eQVzz, for the ground level's tabulated quadrupole moment Q of −543 mb (Stone, IAEA, INDC(NDS)-0833, 2021). A site's number counts its element's sites in the structure's order.", "The isomer shift is against InSb, from the density at the nucleus by a straight line that is fitted to the measured shifts of 16 sites. In our tests that line put InSb itself at +0.47 mm/s, and not at zero. How well it ranks similar crystals hasn't been tested.", "Spin–orbit coupling is left out, which can move the gradients at and beside Sb. In our tests it moved some heavy elements' by next to nothing, and Bi's in Bi₂Se₃ by over half.", "The remaining notes are on the crystal's structure and ground state.", "The gap in r²SCAN is typically 20 to 30% too narrow, by our tests."], "structure": {"cell": {"a": 5.343, "b": 5.354, "c": 12.328}, "sites": [["Li", "2a", 0, 0, 0], ["Sb", "2a", 0, 0, 0.3489], ["Sb", "2b", 0.5, 0, 0.5257], ["Sb", "2b", 0.5, 0, 0.8504], ["O", "8f", 0.2562, 0.243, 0.4358], ["Br", "2a", 0, 0, 0.6922], ["Br", "2b", 0.5, 0, 0.1808]], "relaxed_in": "r²SCAN", "starting_structure": "a calculated one, made by putting other elements into a structure from the Materials Project or the Crystallography Open Database and relaxing it with the learned potential PET-OMat"}, "values": {"sites": {"Sb1": {"isomer_shift_mm_per_s": -7.31, "quadrupole_coupling_mm_per_s": 7.26, "Vzz_1e21_V_per_m2": -16.6, "asymmetry": 0.18, "Vzz_axis": "along c"}, "Sb2": {"isomer_shift_mm_per_s": -6.62, "quadrupole_coupling_mm_per_s": 10.32, "Vzz_1e21_V_per_m2": -23.5, "asymmetry": 0.04, "Vzz_axis": "along c"}, "Sb3": {"isomer_shift_mm_per_s": -7.04, "quadrupole_coupling_mm_per_s": 7.48, "Vzz_1e21_V_per_m2": -17.1, "asymmetry": 0.19, "Vzz_axis": "along c"}}, "mean_isomer_shift_mm_per_s": -6.99}, "ground_state": {"method": "r²SCAN", "program": "dft", "energy_above_hull_meV_per_atom": 20, "magnetic_order": "none"}, "notes_on_the_results": {"notes": ["By Löwdin's projections, Sb1's valence shell holds 1.81 s and 1.83 p electrons, of which the p orbital along the axis of Vzz holds 0.73 electrons, and the two across it 0.55 each on average; Sb2's valence shell holds 1.78 s and 1.85 p electrons, of which the p orbital along the axis of Vzz holds 0.77 electrons, and the two across it 0.54 each on average; Sb3's valence shell holds 1.80 s and 1.84 p electrons, of which the p orbital along the axis of Vzz holds 0.74 electrons, and the two across it 0.55 each on average. These counts move charge from anions to cations, so they compare only between sites with like neighbours, and to about 0.03 electron. In our tests such counts followed large changes of a gradient, but not always those of about 10%. In a few test crystals an s electron was worth about −19 mm/s of shift, and a p electron +1."]}, "run_times": {"this_property": ["r²SCAN single point with electric field gradients (10 atoms, 200 k-points): 18 s on 4 vCPUs (Intel Xeon).", "r²SCAN single point (10 atoms, 200 k-points): 20 s on 4 vCPUs (Intel Xeon).", "Together these used 2.5 vCPU-minutes."]}}